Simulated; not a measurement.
{"material": "amorphous SiO₂/largely crystalline HfO₂ with an oxide layer of 50% Bi and 50% Zr", "family": "dipole layers between amorphous silica and largely crystalline hafnia", "design": {"dopant": "Bi", "codopant": "Zr", "share": 50}, "added_cations_1e14_per_cm2": {"Bi": 3.63, "Zr": 3.63}, "method": "Learned potentials made this structure. NEP89 quenched the two films, and PET-MAD relaxed them, and then, with every mass set to 25 u, melted the middle of the stack at 5000 K, held it at 3200 K for 4.5 ps, cooled it to 1400 K in 9 ps and then to 100 K, and relaxed it. r²SCAN at 500 eV (PAW, Γ point, dipole correction) then relaxed it for up to 12 steps, towards 0.12 eV/Å. Atoms tagged 0 stayed where the potentials put them, and those tagged 2 moved as one body. The undoped stacks' and crystalline oxides' values were calculated beforehand in the DFT code, with the same PAW files. A threshold shift is the vacuum step of a blank, which is the same stack with a layer of HfO₂, less this stack's.", "check_against_measurements": "This method missed its check: for six elements, differences between mean shifts were 0.32 V off, where 0.25 was allowed and predicting no change gives 0.44. That supports a large change's direction, and not its size. The other quantities are unchecked. No measured shift was compared for Bi. No measured shift was compared for Zr.", "limits": "There is no silicon channel, gate metal or fixed charge, and the layer was put at the interface by hand. The potentials have no explicit long-range electrostatics. PET-MAD's energies favour large dipoles more than r²SCAN's do, so it probably exaggerates differences between layers. The slab's free faces can set its gap. The melt's height is fixed by an assumed volume for each oxide, which the added thickness mostly repeats.", "note": "This is one small glass. Its step scatters from glass to glass by 0.6 to 1.2 V, depending on the layer, so only the mean of many is a prediction. A state's shares are as the DFT code divides it among the atoms, and another division would give other shares.", "zero_of_the_shifts": "The blank only adds HfO₂ to HfO₂, which should shift nothing, yet its vacuum step lies 0.26 ± 0.05 V from that of the stack with no layer, for an unknown cause. So the zero of these shifts is unsure by about that much, and those from the blank were mostly more negative than the measured ones.", "threshold_shift_of_all_cells_V": {"mean": -0.333, "standard_error": 0.068, "cells": 127, "mean_from_the_stack_with_no_layer": -0.069}, "r2SCAN": {"vacuum_step_hafnia_less_silica_eV": -0.78, "slab_gap_eV": 3.789, "highest_filled_state_shares": {"Si": 0.0, "O": 0.84, "Hf": 0.04, "Zr": 0.0, "Bi": 0.11}, "lowest_empty_state_shares": {"Si": 0.01, "O": 0.41, "Hf": 0.03, "Zr": 0.07, "Bi": 0.48}, "threshold_shift_V": -1.052, "largest_force_left_eV_per_angstrom": 0.218, "dopants": {"Bi": {"effective_coordination_number": 3.73, "oxygen_bond_angstrom": 2.191, "share_of_its_oxygens_on_Si": 0.19, "share_of_its_oxygens_on_Hf": 0.62}, "Zr": {"effective_coordination_number": 4.96, "oxygen_bond_angstrom": 2.07, "share_of_its_oxygens_on_Si": 0.32, "share_of_its_oxygens_on_Hf": 0.58}}, "Si_O_Si_bridges": 44, "oxygens_on_one_Si": 8, "O_O_bonds": 0}, "structure_from_the_learned_potentials": {"cell_angstrom": [10.5, 10.5, 30.0], "elements": "Si O O O O Si O Si O O O O O O O O Si O O O O Si Si O Si Si Si Si O O O O O O O O O Si O O O Si Si O O O Si O Si Si Si Si O O Si O O O O O O O Si Si O O Si Si O Si O O Hf O O O Hf O O Hf O Hf Hf Hf O O O Hf Hf Hf O O O O O O O O O O O Hf O Hf Hf O O O Hf Hf O Hf O Hf O O O O O Hf Hf O O O O O Hf O O O O Hf Hf O Hf O O O O O O O Hf Hf Zr O O Zr O O O O O Zr Bi O O O O O Bi O Bi O Bi Zr", "tags": "1111100110011010000000000111011101111111110010011001101101101011000000012121111111212112121212121221222211211111112122222122211122122111222212221111111111111111111111", "positions_angstrom": [[1.429, 9.595, 11.623], [6.012, 3.762, 11.496], [7.932, 9.22, 12.886], [1.544, 8.049, 11.181], [4.124, 10.499, 10.629], [8.188, 0.898, 7.032], [1.486, 5.811, 5.383], [4.24, 9.97, 12.168], [9.298, 4.411, 13.682], [5.612, 6.841, 7.38], [10.018, 4.666, 8.643], [8.262, 3.296, 10.26], [9.975, 1.992, 14.594], [2.063, 1.444, 8.003], [8.865, 9.018, 10.467], [3.98, 1.221, 6.055], [5.26, 0.381, 6.625], [0.76, 6.857, 7.699], [5.217, 0.581, 8.226], [10.128, 4.132, 6.136], [8.543, 2.496, 7.359], [6.962, 6.324, 8.178], [1.515, 7.2, 6.292], [6.756, 0.891, 6.22], [4.861, 9.972, 9.334], [1.334, 6.483, 11.4], [9.355, 2.165, 10.744], [5.531, 1.286, 14.302], [9.312, 0.175, 6.058], [4.212, 1.15, 15.224], [7.886, 5.592, 11.603], [2.348, 5.912, 12.494], [3.102, 7.544, 6.506], [10.493, 9.871, 12.35], [1.337, 3.747, 13.769], [2.661, 9.976, 12.607], [6.284, 9.397, 9.923], [10.374, 3.118, 13.54], [1.515, 10.454, 10.254], [10.289, 1.67, 9.497], [6.57, 5.379, 9.461], [5.362, 4.026, 12.964], [1.259, 4.335, 6.097], [4.125, 8.691, 8.641], [1.524, 5.714, 9.994], [7.865, 5.227, 7.313], [2.407, 1.551, 6.373], [8.401, 6.664, 13.863], [9.044, 5.722, 12.721], [0.943, 5.465, 8.52], [9.067, 4.085, 7.392], [7.749, 9.154, 9.306], [3.773, 3.789, 12.861], [0.387, 9.993, 7.922], [8.955, 9.901, 11.818], [6.287, 8.169, 14.903], [1.448, 0.438, 5.677], [8.54, 0.922, 11.415], [3.134, 5.328, 14.923], [7.754, 7.709, 8.611], [10.271, 2.764, 11.946], [8.077, 10.421, 8.377], [7.187, 4.458, 10.647], [2.622, 4.704, 13.547], [0.643, 8.482, 5.74], [5.111, 9.277, 6.301], [0.287, 9.986, 6.299], [4.492, 8.036, 7.184], [2.027, 2.975, 5.639], [0.948, 0.635, 8.924], [1.867, 4.512, 7.6], [10.344, 6.228, 11.976], [8.467, 9.782, 23.078], [6.08, 6.17, 20.67], [4.586, 9.776, 24.564], [6.022, 2.802, 20.794], [10.052, 1.095, 20.521], [6.182, 1.189, 18.9], [7.625, 2.726, 17.096], [8.936, 5.62, 15.755], [8.719, 9.803, 20.827], [4.932, 7.92, 20.498], [0.633, 1.021, 24.175], [2.351, 9.63, 19.33], [7.352, 1.034, 22.795], [6.176, 7.817, 18.804], [8.727, 4.501, 19.083], [5.884, 1.028, 24.189], [7.483, 6.21, 19.136], [3.224, 6.266, 23.084], [9.969, 10.338, 16.442], [1.778, 9.768, 24.603], [3.502, 6.284, 20.984], [4.587, 6.27, 24.566], [3.534, 4.806, 18.98], [1.779, 6.266, 24.603], [9.93, 4.063, 16.35], [7.032, 6.282, 24.617], [1.782, 2.767, 24.602], [0.74, 6.369, 20.64], [4.637, 4.526, 22.601], [0.635, 8.019, 24.18], [4.633, 1.024, 22.603], [0.634, 4.519, 24.179], [2.369, 3.111, 19.003], [3.526, 9.775, 20.993], [4.59, 2.778, 24.558], [8.735, 6.285, 20.935], [7.494, 2.747, 19.273], [2.173, 6.35, 19.147], [6.161, 4.372, 18.803], [4.86, 1.08, 20.452], [3.248, 0.967, 19.016], [10.166, 4.555, 20.445], [9.88, 1.033, 22.591], [3.476, 2.852, 20.82], [9.884, 8.027, 22.596], [4.637, 8.018, 22.606], [9.837, 9.782, 24.549], [5.883, 4.528, 24.191], [8.47, 6.282, 23.084], [2.036, 6.762, 17.147], [7.355, 8.03, 22.798], [7.033, 2.78, 24.611], [7.029, 9.78, 24.608], [8.741, 2.741, 20.98], [4.86, 4.531, 20.513], [5.95, 9.751, 20.556], [2.106, 1.019, 22.787], [9.838, 6.277, 24.557], [1.024, 4.628, 18.878], [8.468, 2.783, 23.08], [3.223, 9.77, 23.086], [9.139, 1.439, 18.744], [10.024, 8.037, 20.428], [3.504, 7.999, 19.088], [9.881, 4.53, 22.595], [2.11, 8.017, 22.794], [7.354, 4.535, 22.8], [2.106, 4.518, 22.789], [0.754, 9.977, 20.506], [9.84, 2.778, 24.551], [5.886, 8.026, 24.193], [3.222, 2.77, 23.081], [6.403, 7.442, 13.183], [0.873, 8.191, 18.813], [1.266, 2.104, 17.357], [0.639, 8.612, 16.66], [6.842, 0.689, 15.03], [5.738, 5.531, 13.445], [2.347, 9.824, 17.255], [7.361, 5.706, 16.901], [4.909, 8.502, 12.35], [9.736, 2.098, 16.684], [8.054, 9.498, 15.113], [8.77, 7.786, 18.901], [9.704, 7.295, 16.242], [5.9, 2.884, 14.02], [5.161, 0.565, 12.907], [0.802, 2.651, 20.377], [7.36, 9.674, 18.942], [3.905, 2.803, 17.487], [5.894, 3.929, 16.718], [1.677, 8.3, 14.994], [3.358, 7.291, 15.669], [3.009, 1.195, 16.795]]}, "structure_after_r2SCAN": {"cell_angstrom": [10.5, 10.5, 30.0], "elements": "Si O O O O Si O Si O O O O O O O O Si O O O O Si Si O Si Si Si Si O O O O O O O O O Si O O O Si Si O O O Si O Si Si Si Si O O Si O O O O O O O Si Si O O Si Si O Si O O Hf O O O Hf O O Hf O Hf Hf Hf O O O Hf Hf Hf O O O O O O O O O O O Hf O Hf Hf O O O Hf Hf O Hf O Hf O O O O O Hf Hf O O O O O Hf O O O O Hf Hf O Hf O O O O O O O Hf Hf Zr O O Zr O O O O O Zr Bi O O O O O Bi O Bi O Bi Zr", "tags": "1111100110011010000000000111011101111111110010011001101101101011000000012121111111212112121212121221222211211111112122222122211122122111222212221111111111111111111111", "positions_angstrom": [[1.562, 9.701, 11.636], [6.051, 4.104, 11.692], [7.962, 9.183, 12.652], [1.916, 8.157, 11.28], [4.27, 10.564, 10.696], [8.188, 0.898, 7.032], [1.486, 5.811, 5.383], [4.302, 10.324, 12.321], [9.576, 4.582, 13.368], [5.612, 6.841, 7.38], [10.018, 4.666, 8.643], [8.288, 3.341, 10.424], [9.874, 2.316, 14.718], [2.063, 1.444, 8.003], [9.012, 9.046, 10.304], [3.98, 1.221, 6.055], [5.26, 0.381, 6.625], [0.76, 6.857, 7.699], [5.217, 0.581, 8.226], [10.128, 4.132, 6.136], [8.543, 2.496, 7.359], [6.962, 6.324, 8.178], [1.515, 7.2, 6.292], [6.756, 0.891, 6.22], [4.861, 9.972, 9.334], [1.366, 6.648, 11.379], [9.396, 2.171, 10.789], [5.61, 1.713, 14.451], [9.312, 0.175, 6.058], [4.329, 1.685, 15.441], [8.033, 5.769, 11.533], [2.22, 5.822, 12.43], [3.102, 7.544, 6.506], [10.564, 9.85, 12.277], [1.476, 3.65, 13.846], [2.688, 10.309, 12.633], [6.295, 9.367, 9.904], [10.451, 3.222, 13.514], [1.602, 10.474, 10.214], [10.297, 1.677, 9.502], [6.61, 5.377, 9.467], [5.497, 4.429, 13.188], [1.259, 4.335, 6.097], [4.125, 8.691, 8.641], [1.474, 5.833, 9.984], [7.865, 5.227, 7.313], [2.407, 1.551, 6.373], [8.501, 6.777, 13.885], [9.166, 5.951, 12.656], [0.943, 5.465, 8.52], [9.067, 4.085, 7.392], [7.762, 9.148, 9.287], [3.918, 4.13, 13.25], [0.387, 9.993, 7.922], [9.044, 9.862, 11.684], [6.971, 8.668, 15.176], [1.448, 0.438, 5.677], [8.58, 0.896, 11.388], [2.626, 5.72, 15.009], [7.754, 7.709, 8.611], [10.404, 2.608, 11.991], [8.077, 10.421, 8.377], [7.255, 4.586, 10.735], [2.547, 4.851, 13.672], [0.643, 8.482, 5.74], [5.111, 9.277, 6.301], [0.287, 9.986, 6.299], [4.492, 8.036, 7.184], [2.027, 2.975, 5.639], [0.948, 0.635, 8.924], [1.867, 4.512, 7.6], [10.346, 6.757, 11.931], [8.436, 10.605, 23.173], [6.046, 6.969, 20.76], [4.555, 10.598, 24.659], [5.997, 3.605, 20.911], [10.009, 1.898, 20.619], [6.147, 1.993, 19.003], [7.523, 3.484, 17.192], [8.843, 6.374, 15.885], [8.697, 10.607, 20.909], [4.931, 8.746, 20.594], [0.601, 1.844, 24.27], [2.329, 10.443, 19.414], [7.321, 1.856, 22.89], [6.169, 8.633, 18.911], [8.702, 5.301, 19.166], [5.853, 1.851, 24.283], [7.446, 7.016, 19.222], [3.193, 7.089, 23.179], [9.753, 10.866, 16.678], [1.746, 10.591, 24.697], [3.476, 7.097, 21.074], [4.556, 7.093, 24.661], [3.513, 5.583, 19.079], [1.748, 7.089, 24.698], [9.796, 4.712, 16.28], [7.001, 7.105, 24.711], [1.751, 3.59, 24.697], [0.713, 7.16, 20.781], [4.606, 5.349, 22.696], [0.604, 8.842, 24.274], [4.602, 1.846, 22.698], [0.603, 5.342, 24.273], [2.323, 3.91, 19.072], [3.493, 10.625, 21.076], [4.558, 3.601, 24.652], [8.703, 7.097, 21.024], [7.444, 3.555, 19.37], [2.181, 7.14, 19.326], [6.104, 5.145, 18.896], [4.833, 1.874, 20.548], [3.256, 1.756, 19.034], [10.127, 5.353, 20.543], [9.848, 1.856, 22.686], [3.439, 3.641, 20.885], [9.853, 8.85, 22.69], [4.606, 8.841, 22.701], [9.806, 10.605, 24.644], [5.852, 5.351, 24.285], [8.439, 7.105, 23.179], [2.075, 7.489, 17.264], [7.324, 8.853, 22.893], [7.001, 3.603, 24.705], [6.998, 10.603, 24.702], [8.711, 3.553, 21.068], [4.833, 5.324, 20.616], [5.938, 10.564, 20.649], [2.075, 1.842, 22.882], [9.807, 7.1, 24.652], [0.999, 5.445, 18.989], [8.437, 3.606, 23.174], [3.192, 10.592, 23.18], [9.096, 2.247, 18.827], [9.988, 8.826, 20.529], [3.494, 8.822, 19.194], [9.85, 5.353, 22.69], [2.079, 8.84, 22.889], [7.323, 5.358, 22.895], [2.075, 5.341, 22.884], [0.722, 10.795, 20.547], [9.809, 3.601, 24.646], [5.854, 8.849, 24.288], [3.191, 3.593, 23.175], [6.583, 7.907, 13.495], [0.893, 8.917, 18.946], [1.162, 2.85, 17.433], [0.69, 9.217, 16.83], [6.884, 1.039, 15.164], [5.854, 5.931, 13.686], [2.195, 10.636, 17.341], [7.305, 6.471, 17.061], [4.967, 8.924, 12.802], [9.667, 2.811, 16.791], [8.537, 10.276, 14.943], [8.773, 8.561, 18.976], [9.692, 8.02, 16.267], [6.1, 3.28, 14.196], [5.106, 1.036, 13.047], [0.766, 3.436, 20.437], [7.351, 10.484, 18.985], [3.783, 3.634, 17.476], [5.828, 4.686, 16.808], [1.625, 8.886, 15.088], [3.212, 7.663, 15.557], [2.962, 1.962, 16.851]]}, "run_times": ["melt and quench of 2 cells with the learned potential PET-MAD, 64 runs (166 atoms): 2,964 to 5,564 s each on 4 vCPUs (AMD EPYC).", "r²SCAN relaxation, 128 runs (166 atoms): 110 to 725 s each on 16 vCPUs (AMD EPYC, Intel Xeon).", "HSE06 single point, 4 runs (166 atoms): 494 to 808 s each on 16 vCPUs (AMD EPYC, Intel Xeon)."]}